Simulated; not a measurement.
{"series": "Interstitial Cu at the dislocations of GaP", "what_changes": "the dislocation", "about": "These values are gathered from the members' own records, and the series may have further members that aren't given here. A pair of members is compared in the methods that have both. The methods disagree on it if two put it in opposite orders, each by more than any stated margin, and it's otherwise too close to tell if one is within that margin. Signs are counted likewise. A percentage is null where the mean size is within the margin. Agreement between methods doesn't show that they're right.", "quantities": [{"quantity": "the binding energy at the best place found, with the Fermi level at mid-gap unless a note says otherwise, in eV (positive for attraction)", "methods_and_checks": ["Plane-wave PAW DFT, on periodic arrays of dislocations 1 to 4 nm apart. r²SCAN relaxed the structures, and the other methods are single points. This kind of calculation missed its small check against measurements. In Si, r²SCAN binds neutral O 44% and neutral B 90% more strongly than measured, and neutral Au 53% more weakly, though measurements average over sites. A weaker check of sites, mostly against images of nitride alloys, passed with 9 of 10: in eight cases in GaN, AlN and diamond (four from one experiment) r²SCAN puts the solute on the observed side of the core, as its size alone would, and in GaN it picks the dislocation that gathers more Al, but not the one that gathers more Mg. Binding energies in other hosts, and the charge levels, are unchecked."], "members": [{"member": "90° Shockley partial (Ga core; double period)", "note": "Its charge is +1 at the core and +1 in the perfect crystal. Its record lists doubts.", "r²SCAN": 0.97, "HSE06": 0.89, "dielectric-dependent r²SCAN hybrid": 0.97}, {"member": "90° Shockley partial (P core; double period)", "note": "Its charge is −1 at the core and +1 in the perfect crystal. In r²SCAN the clean cell would itself take up charge at that Fermi level, so the neutral line isn't the true reference there. Its record lists other doubts."}, {"member": "30° Shockley partial (Ga core)", "note": "Its charge is +1 at the core and +1 in the perfect crystal. Its record lists doubts.", "r²SCAN": 0.7, "HSE06": 0.76, "dielectric-dependent r²SCAN hybrid": 0.72}, {"member": "30° Shockley partial (P core)", "note": "Its charge is −1 at the core and +1 in the perfect crystal. Its record lists doubts.", "r²SCAN": 1.69, "HSE06": 1.39, "dielectric-dependent r²SCAN hybrid": 1.64}, {"member": "perfect 60° dislocation (Ga core)", "note": "Its charge is −1 at the core and +1 in the perfect crystal. Its record lists doubts.", "r²SCAN": 0.93, "HSE06": 0.6, "dielectric-dependent r²SCAN hybrid": 0.77}, {"member": "perfect 60° dislocation (P core)", "note": "Its charge is +1 at the core and +1 in the perfect crystal. Its record lists doubts.", "r²SCAN": 1.45, "HSE06": 1.35, "dielectric-dependent r²SCAN hybrid": 1.45}, {"member": "Lomer edge dislocation (Ga core)", "note": "Its charge is +1 at the core and +1 in the perfect crystal. Its record lists doubts.", "r²SCAN": 1.04, "HSE06": 1.0, "dielectric-dependent r²SCAN hybrid": 1.06}, {"member": "Lomer edge dislocation (P core)", "note": "Its charge is −1 at the core and +1 in the perfect crystal. Its record lists other doubts.", "r²SCAN": 0.7}, {"member": "perfect screw dislocation (glide set)", "note": "Its charge is −1 at the core and +1 in the perfect crystal.", "HSE06": 0.96, "dielectric-dependent r²SCAN hybrid": 1.17}]}]}